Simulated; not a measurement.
{"step": "SiHF2* → SiF2* + H*", "face": "tetragonal MoSi₂(112)", "about": "Part of a network of reactions for the thermal atomic layer deposition of MoSi2 on itself. The slab was cut from the crystal at rev-vdW-DF2's lattice (a = 3.215, c = 7.867 Å), and is 8.3 Å thick, with its lowest 57% of atoms held and Si outermost. In rev-vdW-DF2 it had the lowest surface energy of 19 endings of 9 low-index faces that aren't polar, each in its smallest cell, at chemical potentials midway between those of the film's equilibria with its two neighbouring solids. In rev-vdW-DF2's tests of this slab with Cl, CO and an adatom, a finer k-mesh than the energies' moved an energy of adsorption by up to 0.02 eV (1.8%), a wider cell (where the site was the same) by 0.03 eV (2.3%), and more held layers by 0.09 eV (7.4%), where the percentages are of those energies' mean size. Its outer atoms shift off their symmetric places, in patterns that lie within 0.02 eV a cell of one another. The film is taken to be this form of the crystal, though it may grow in another, or be amorphous.", "method": "Plane-wave PAW DFT in our DFT code. rev-vdW-DF2 made the structures and vibrations, from starts that learned potentials proposed, and r²SCAN+rVV10, optB88-vdW and RPBE are single points on those structures. optB88-vdW is close kin to rev-vdW-DF2, so their agreement shows little, and RPBE has no dispersion, so it binds large fragments too weakly. A star marks what is adsorbed. Each fragment is alone in its cell on a clean face, where a film that grows is crowded and rough. Energies are electronic, with no zero-point energy unless they say so. The slab is Mo24Si60, with its lowest 48 atoms held, in a cell of 1.24 nm² by 25 Å, with a dipole correction. Its k-mesh is 2×2 shifted for structures and 3×3 for energies, which are extrapolated from a Gaussian smearing of 0.2 eV. Each energy had a search for lower electronic states. rev-vdW-DF2's also tested for a magnet, and the other methods have spin only where it found one. Wavenumbers are with the slab held still, so by the reduced mass the stretch of a bond to one of its atoms is too low, by up to about half where that atom is much the lighter. Reactants and products are each at their lowest found, and apart, from runs that aren't among those timed here. Atoms count as bonded within 1.22 times the sum of their covalent radii plus 0.1 Å, and hollows of different stacking aren't told apart.", "search": "The learned potential PET-MAD began 18 scans and 40 guesses with the bonds half made, and refined the lowest, which it also tried at 24 other places. Another learned potential climbed from 32 copies of the lowest tops. A second search began from a low pose of SiHF2* that DFT had relaxed, and DFT also tried pulling that apart. DFT tried 2 of the lowest paths, and a lower one may exist. Moves between sites and conformers are taken to be faster than the step. One calculator jumped between all these structures, which is the likely cause of any warning on its trajectory's energy.", "known_errors": ["Against 15 barriers of small molecules on Ru, Rh, Ir and NiAl, derived from measurements (three are those of functionals that match molecular beams, one of them RPBE), the mean absolute error was 0.41 eV (46% of the mean size) in rev-vdW-DF2, 0.50 (55%) in r²SCAN+rVV10, 0.35 (39%) in optB88-vdW and 0.16 (18%) in RPBE. On average rev-vdW-DF2 put the 7 from the gas 0.56 eV (77%) too low, the 5 splittings on the surface 0.29 eV (31%) too low and the 3 recombinations 0.28 eV (22%) too high. In rev-vdW-DF2, 29 differences between them of over 0.2 eV (0.87 on average) were 58% off, and 86% had the right sign. So rev-vdW-DF2 missed our pass mark (0.2 eV and 25%, with differences under 50% off and 85% right in sign). RPBE met it. Trends between faces are barely tested. No measured case had a halogen, a precursor or a large ligand, or was on Mo or a silicide.", "A random 162 steps were searched again on PET-MAD alone, about three times as hard and from another seed. In rev-vdW-DF2 its top was over 0.1 eV lower (about 14% of a typical barrier) in 24, and that much higher in 11. Only 10 of the lower ones were converged saddles that lead to the products, and those were at most 0.5 eV lower.", "As a test of the program alone, VASP made r²SCAN+rVV10 single points on the same structures for 1099 steps of smaller fragments without spin. Its barriers differed from our DFT code's by a mean 0.004 eV (0.6% of their mean size), and by at most 0.03."], "outcome": "On the lowest proposed path DFT found no saddle, and its start relaxed straight to the products. The top is no stationary point: DFT relaxed it with its reacting coordinates held where PET-MAD's path was highest, and with springs on any other bond within the adsorbate that was about to part.", "top_above_the_reactants_eV": {"r²SCAN+rVV10": 0.35, "optB88-vdW": 0.45, "RPBE": 0.6}, "reaction_energy_eV": {"rev-vdW-DF2": -0.18, "r²SCAN+rVV10": -0.29, "optB88-vdW": -0.13, "RPBE": -0.01, "range": "0.28 eV, 184% of their mean size (0.16 eV without RPBE)", "signs": "too near zero to tell"}, "rates": {"about": "By transition-state theory, at kT/h over the highest in free energy of the top and the two sides, with no tunnelling, diffusion or count of equivalent paths. Where two fragments meet, a constant is per site, and is to be multiplied by both coverages. The adsorbate's atoms vibrate harmonically on a rigid slab, with imaginary modes and those under 50 cm⁻¹ raised to that, which understates the entropy of what is loosely bound.", "°C": [200, 300, 400], "forward": {"rev-vdW-DF2_zero_point_change_to_the_top_eV": -0.03, "rev-vdW-DF2_prefactor_over_the_top_at_300_°C_per_s": "9.2e+11", "log10_rate_constant_per_s": {"rev-vdW-DF2": [8.3, 9.0, 9.4], "r²SCAN+rVV10": [8.5, 9.1, 9.5], "optB88-vdW": [7.5, 8.3, 8.8], "RPBE": [5.9, 6.9, 7.7], "range": [2.6, 2.2, 1.8], "range_without_RPBE": [1.0, 0.8, 0.7]}}, "backward": {"rev-vdW-DF2_zero_point_change_to_the_top_eV": 0.0, "rev-vdW-DF2_prefactor_over_the_top_at_300_°C_per_s": "4.5e+12", "log10_rate_constant_per_s": {"rev-vdW-DF2": [6.8, 7.8, 8.5], "r²SCAN+rVV10": [5.8, 7.0, 7.9], "optB88-vdW": [6.6, 7.6, 8.4], "RPBE": [6.2, 7.4, 8.1], "range": [1.0, 0.8, 0.6], "range_without_RPBE": [1.0, 0.8, 0.6]}}}, "in_rev-vdW-DF2": {"apart": {"SiHF2*": "Si to 1 Si", "SiF2*": "Si to 1 Mo and 1 Si", "H*": "H to 1 Si"}, "along_the_path": {"top": {"eV_against_the_top_on_the_structures_mesh": 0.0, "parting_Si2–H3_Å": 1.54, "bonded": "Si to 1 Mo and 2 Si"}, "after": {"eV_against_the_top_on_the_structures_mesh": -0.56, "parting_Si2–H3_Å": 2.88, "bonded": "Si to 1 Mo and 1 Si; H to 1 Si"}}, "at_the_top": {"bonds_to_the_slab_Å": {"Si2–Mo(s)": [2.54], "Si2–Si(s)": [2.85, 2.89]}, "own_bonds_Å": {"F1–Si2": 1.62, "Si2–H3": 1.54, "Si2–F4": 1.63}, "bader_charge_e": -0.27, "bader_charges_e": {"F1": -0.86, "Si2": 2.1, "H3": -0.65, "F4": -0.86}, "work_function_eV": {"clean": 4.58, "with_it": 4.94}, "d_band_centre_of_the_bonded_atoms_when_clean_eV": -0.28, "largest_move_of_a_slab_atom_Å": 0.31, "wavenumbers_cm-1": "44i 47 82 161 168 269 314 748 765 806 817 1842", "structure_Å": "F1 0.00 0.00 2.22; Si2 1.34 -0.52 1.48; H3 2.44 0.43 1.99; F4 1.70 -1.88 2.30; Mo(s) 1.33 -0.62 -1.06; Si(s) -0.03 -2.49 -0.13; Si(s) 3.41 0.76 -0.02"}}, "run_times": ["a search for a fragment's poses with the learned potential PET-MAD (88 atoms): 191 s on 16 vCPUs (AMD EPYC).", "a search for a step's saddles with the learned potential PET-MAD, 2 runs (88 atoms): 862 to 1,407 s each on 16 vCPUs (AMD EPYC, Intel Xeon).", "rev-vdW-DF2 search for a saddle and its ends in our DFT code, with the learned potential PET-MAD choosing the steps, 4 runs (88 atoms): 144 to 4,271 s each on 16 vCPUs (AMD EPYC, Intel Xeon).", "rev-vdW-DF2 relaxation of a slab in our DFT code (84 atoms): 23 s on 16 vCPUs (AMD EPYC).", "rev-vdW-DF2 single point on a slab in our DFT code, with a search for lower electronic states, 3 runs (84 to 88 atoms): 16 to 197 s each on 16 vCPUs (AMD EPYC).", "r²SCAN+rVV10 single point on a slab in our DFT code, with a search for lower electronic states, 2 runs (84 to 88 atoms): 92 to 96 s each on 16 vCPUs (AMD EPYC).", "optB88-vdW single point on a slab in our DFT code, with a search for lower electronic states, 2 runs (84 to 88 atoms): 29 to 33 s each on 16 vCPUs (AMD EPYC).", "RPBE single point on a slab in our DFT code, with a search for lower electronic states, 2 runs (84 to 88 atoms): 24 to 41 s each on 16 vCPUs (AMD EPYC).", "searches for saddles and their ends with a learned potential, and not DFT (88 atoms): 22 s on one shared H100.", "rev-vdW-DF2 force constants of an adsorbate by finite differences in our DFT code (88 atoms): 220 s on 16 vCPUs (AMD EPYC)."]}